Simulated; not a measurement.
{"formula": "Rb2PaNp3O12", "space_group": "P-1", "property": "magnetic ordering temperature, exchange couplings and magnons", "method": {"name": "r²SCAN+U (U = 1 eV on Np) fit to collinear orders' energies, with a classical Monte Carlo", "program": "The DFT code and UppASD 6.0.2", "known_error": "Our tests had too few crystals with such spins to give its error."}, "notes": ["These values belong to the calculated collinear order, which may well not be the real one, and another order would have others.", "The couplings are from the energies of collinear orders, with the relaxed crystal held. 25 runs were made, in cells of up to 36 atoms. The k-meshes have 18 to 27 points.", "The Curie–Weiss temperature is much rougher than an ordering temperature, and can have the wrong sign where couplings compete.", "With a U the couplings and magnons may still be too strong. Classical spins order too low, which can hide that in the temperature.", "An element's sites are numbered as they come in the structure.", "The remaining notes are on the crystal's structure and ground state.", "The crystal's structure is within 0.1 Å of space group C2/m.", "Few compounds of Pa have been made, so a missing competing phase is likelier than usual.", "The ground state's moments on neptunium are the spins alone, without the orbital moments that spin–orbit coupling brings. The real moments on neptunium, and their order, may be quite different, or they may vanish.", "With spin–orbit coupling a gap in r²SCAN+U is usually too narrow, so it needn't be nearer the real one than the gap without.", "r²SCAN+U can choose the wrong magnetic order, or give one to a crystal that really has none.", "With a U, an order of the f orbitals can distort a crystal far more than it really does."], "caution": "The crystal's structure or ground state is in some doubt; see the notes after the results.", "structure": {"cell": {"a": 7.905, "b": 7.934, "c": 7.937, "alpha": 119.85, "beta": 119.65, "gamma": 90.18}, "sites": [["Rb", "2i", 0.3209, 0.6524, 0.3055], ["Pa", "1a", 0, 0, 0], ["Np", "1b", 0, 0, 0.5], ["Np", "1d", 0.5, 0, 0], ["Np", "1g", 0, 0.5, 0.5], ["O", "2i", 0.0486, 0.3105, 0.6215], ["O", "2i", 0.063, 0.3141, 0.2447], ["O", "2i", 0.0674, 0.9333, 0.2488], ["O", "2i", 0.2935, 0.0624, 0.7311], ["O", "2i", 0.2929, 0.6669, 0.7267], ["O", "2i", 0.3445, 0.0727, 0.1404]], "relaxed_in": "r²SCAN+U (U = 1 eV on Np)", "starting_structure": "a calculated one from the Alexandria database"}, "values": {"curie_temperature_K": null}, "ground_state": {"method": "r²SCAN+U", "program": "dft", "energy_above_hull_meV_per_atom": 62, "magnetic_order": "ferrimagnetic", "kind_of_order_is_decided_in_this_method": false}, "notes_on_the_results": {"notes": ["Because of the f moments of Np, none of the figures below is given as a value.", "They are fitted to E = −Σ J e·e over pairs of unit vectors, so a positive J favours parallel spins. There are 16 couplings, out to 7.9 Å, which take in those of longer bonds. Of the couplings, 8 are too small to tell from none, and taken as none. The fit has no separate term for 2 bonds within that reach, the shortest at 7.94 Å, so their couplings are either missing or taken in by others. The fit misses the energies by 0.16 meV per spin, where those energies span 8.5 meV per spin. With only 7 of the couplings it misses by 0.40, so the others may be standing in for something else, and the results are rough. The spins are Np2 2.0, Np3 1.0 and Np1 1.0 μB, by the orders' net moments. Spin–orbit coupling is left out, and the functional describes the f moments of Np badly, so what follows may be far from the truth.", "The chief couplings in meV, each with the first atom's number of such neighbours and how their spins lie: Np3–Np1 −3.65 (2 at 3.97 Å, opposed), −0.41 (2 at 6.90 Å, opposed); Np2–Np1 +2.56 (2 at 3.98 Å, parallel), −0.37 (2 at 6.87 Å, parallel); Np2–Np3 +0.15 (2 at 6.88 Å, opposed); Np1–Np1 +0.48 (2 at 7.91 Å, parallel), +0.65 (2 at 7.93 Å, parallel); Np2–Np2 −0.51 (2 at 7.94 Å, parallel).", "All of one atom's couplings add up to: Np2 +3.07, Np3 +7.84, Np1 +14.8 meV. In such a sum each counts as positive where it favours this order. In the model, parallel spins lie 5.2 meV per spin above this order, with the structure held.", "Cooled in UppASD, the model ends in a spiral or canted state, 0.05 meV per spin below this order. That gain is 1.1% of the cooled state's energy. In that state the Np1–Np1 pairs at 7.91 Å that are parallel in this order have a mean cosine of +0.11, and the Np2–Np2 pairs at 7.94 Å that are parallel in this order have a mean cosine of −0.36. The gain is under twice what the fit misses its own energies by, so it doesn't show which state is really lower.", "In a classical Monte Carlo (UppASD) the cooled state orders at 18 K, against 40 K in mean field. That state isn't the collinear order that was calculated. The Curie–Weiss temperature is +0.42 K for these classical spins. In a ferrimagnet the Curie–Weiss temperature describes only the susceptibility far above the transition, and says little about the transition itself.", "With the same couplings, quantum spins that all had one S would have mean-field and Curie–Weiss temperatures (S + 1)/S times as large as these classical ones. But the model's moments differ in size, and if the real spins do too, no such factor holds.", "The remaining notes are on the crystal's structure and ground state.", "The crystal's relaxation moved far from the starting structure.", "The crystal's relaxation began in space group R-3m with 18 atoms in the primitive cell, and didn't keep that symmetry.", "The magnetic order is undecided, since the lowest states are too close to rank with confidence."]}, "run_times": {"this_property": ["r²SCAN+U single point, 25 runs (spin-polarised): from 29 s (18 atoms, 3×3×3 k-mesh) to 19 min (36 atoms, 18 k-points) on 16 vCPUs, summing to 92 min.", "UppASD, classical Heisenberg Monte Carlo temperature scan with the model's ground state (3 spins and 13 couplings per cell, supercells of some thousands of spins): 21 s on 16 vCPUs (Intel Xeon).", "Together these used 25 vCPU-hours."]}}